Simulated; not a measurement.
{"formula": "WAl4", "space_group": "Cm", "property": "core-level shift in X-ray photoemission", "of": {"line": "W 4f", "reference": "tungsten, in space group 229"}, "method": {"name": "r²SCAN without spin–orbit coupling, with a core electron lifted to the Fermi level on one atom in a supercell of 45 atoms, and the valence electrons relaxed (ΔSCF). Our own script subtracts the reference crystal's result", "program": "VASP 6.6.1", "known_error": "In our tests on 43 lines of metals it missed the measured shifts by 0.3 eV on average, and Pd's and Pt's in intermetallics were about 0.6 too high."}, "notes": ["The sites of W are numbered as the structure lists them, and a value without a site is the mean over its atoms.", "A positive shift is a higher binding energy than the reference's. The initial-state part is from the level's depth in the ground state, and the screening part is positive where the hole is screened less well than in the reference. Satellites, vibrations and surfaces are left out.", "The level's depth is from the crystal's own cell, and the screening part from two runs of the supercell with the same settings, with the hole and without. There the hole's atom is a species of its own, and the others may have softer PAW files.", "The reference was calculated at its measured structure."], "values": {"binding_energy_from_the_fermi_level_eV": 30.2, "binding_energy_shift_eV": -1.2, "initial_state_part_eV": -1.04, "screening_part_eV": -0.16, "binding_energy_from_the_fermi_level_by_site_eV": {"W1": 30.14, "W2": 30.23}, "binding_energy_shift_by_site_eV": {"W1": -1.26, "W2": -1.17}, "initial_state_part_by_site_eV": {"W1": -1.15, "W2": -0.99}, "screening_part_by_site_eV": {"W1": -0.11, "W2": -0.18}, "counted_from": "the Fermi level", "reference_counted_from": "the Fermi level"}, "structure": {"cell": {"a": 5.242, "b": 17.69, "c": 5.201, "beta": 99.76}, "sites": [["W", "2a", 0, 0, 0], ["W", "4b", 0.1609, 0.3634, 0.6635], ["Al", "2a", 0.4861, 0, 0.8404], ["Al", "2a", 0.8431, 0, 0.4791], ["Al", "4b", 0.1749, 0.1181, 0.7761], ["Al", "4b", 0.2984, 0.234, 0.4131], ["Al", "4b", 0.3167, 0.3753, 0.1874], ["Al", "4b", 0.336, 0.0769, 0.3028], ["Al", "4b", 0.4674, 0.2497, 0.9214]], "relaxed_in": "r²SCAN", "starting_structure": "a calculated one from the Materials Project"}, "ground_state": {"method": "r²SCAN", "program": "our DFT code", "energy_above_hull_meV_per_atom": 34, "magnetic_order": "none"}, "run_times": {"this_property": ["VASP, r²SCAN ground state with its core levels, 2 runs: 26 s (1 atom, 24×24×24 k-mesh) and 2.2 min (15 atoms, 400 k-points) on 16 vCPUs (AMD EPYC).", "VASP, r²SCAN ΔSCF core-level binding energy from a ground state and a core-hole run, 3 runs: from 5.2 min (27 atoms, 4×4×4 k-mesh) to 5.9 min (45 atoms, 36 k-points) on 16 vCPUs, summing to 16 min.", "Together these used 5.1 vCPU-hours.", "Its runs, timed or not, include those on its reference."]}}